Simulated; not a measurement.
{"property": "migration barrier of a dopant or an impurity", "host": "SiC", "host_structure": "4H", "guest": "Au", "defect": "interstitial Au", "charge": -1, "unpaired_electrons": 0, "choice_of_charge": "A rough first look in r²SCAN tried the charges +3, +1, 0 and −1. This one was taken as the lowest of those over part of the gap. It needn't be the stable one at a given Fermi level.", "definition": "The highest point of the lowest path that was found on which the guest can travel without end in at least one direction, counted from the defect's lowest form (a form is a relaxed local minimum), at a fixed charge and spin. As for diffusion in equilibrium, the path needn't pass through that form, though a guest that starts there has to get out of it first. The guest may take a host atom's site while that atom stays beside it (within 3.3 Å for the lowest form, unless the path has a lower one, and about 4.7 Å on the way, or 0.3 Å more in the larger cell). It leaves out the energy to form the defect, and any trapping at others.", "method": "Plane-wave PAW DFT in our DFT code, on the host's r²SCAN lattice, with the supercell fixed and all atoms free. Forms were relaxed from many starts and joined by climbing-image elastic bands, in r²SCAN at 420 eV, in 96 sites with one mean-value k-point. The search then went on from its low forms and hops in 400 sites with one mean-value k-point. In all it took 124 relaxations and 109 bands in r²SCAN. r²SCAN's barrier is from single points on the deciding structures, at 520 eV with 2×2×2 k-points. HSE06's adds to each of those the change from r²SCAN to HSE06 in the 96-site cell, where both relaxed the forms and the bands. HSE06 had no search of its own. The barrier has no spin polarisation. Single points at 420 eV, with the searches' k-points, then tested the lowest form and the highest saddle against r²SCAN's triplet and, if that lay under 2.5 eV above, against a start with opposite spins. Warnings about magnetism can come from those. A charged cell has a uniform background, and no correction, which would nearly cancel in a barrier. There is no zero-point, thermal, spin–orbit or added dispersion term.", "known_errors": "Against measured barriers of interstitials, r²SCAN missed 13 in covalent semiconductors, mostly silicon, by 0.11 eV on average (at worst 0.75 too low); 5 of H, Li and He in TiO₂, SnO₂ and In₂O₃ by 0.42 eV on average (at worst 1.15 too low); and 10 loosely measured ones, most in nitrides, by 0.43 eV on average (at worst 1.15 too low). HSE06 did about as well. None was of a halogen or in HfO₂, ZrO₂ or Al₂O₃, and a measured barrier can include trapping or be along a harder direction. The search can miss a lower form or path. A second one, with other random starts and twice the effort, moved 3 of 97 barriers by over 0.1 eV. VASP, on the same structures, came within 0.02 eV of 18 r²SCAN barriers of closed-shell defects in hosts with a gap, on average, and 0.11 at worst.", "migration_barrier_eV": {"r2SCAN": 1.56, "HSE06": 1.62}, "r2SCAN_barrier_is_for_travel": "within the (0 0 1) plane", "directions": {"about": "These are r²SCAN's as relaxed, and those by extent count from form A. Directions and planes are in the conventional cell, and stand for their equivalents, which together may span more dimensions than one path does. All but the lowest had a lighter search, and so are upper bounds.", "r2SCAN_barriers_by_extent_of_travel_eV": {"within the (0 0 1) plane": 1.54, "in all three dimensions": 2.39}, "if_it_never_rests_on_a_host_site": {"r2SCAN_barrier_eV": 1.41, "from_a_form_whose_r2SCAN_energy_is_eV": 0.13, "which_is": "Au between the sites. Nearest to the guest are 2 C at 2.00 to 2.03 Å, 1 Si at 2.17 Å, 2 Si at 2.40 to 2.45 Å and 1 C at 2.48 Å."}}, "path": {"about": "Structures and energies here are r²SCAN's as relaxed, before the final single points, and energies count from form A. A letter stands for all of a form's copies by symmetry, and a hop may be taken either way. Up to five of the lowest forms are listed, with those on the path. Other atoms than those named may lie well off their sites.", "forms": {"A": {"r2SCAN_energy_eV": 0.0, "is": "Au 0.4 Å from a site of Si, with a displaced Si atom 2.3 Å from it. Nearest to the guest are 2 C at 2.05 to 2.06 Å, 1 Si at 2.26 Å and 2 C at 2.49 Å."}, "B": {"r2SCAN_energy_eV": 0.13, "is": "Au between the sites. Nearest to the guest are 2 C at 2.00 to 2.03 Å, 1 Si at 2.17 Å, 2 Si at 2.40 to 2.45 Å and 1 C at 2.48 Å."}, "C": {"r2SCAN_energy_eV": 0.23, "is": "Au between the sites. Nearest to the guest are 2 C at 1.98 to 2.02 Å and 1 Si at 2.13 Å."}, "D": {"r2SCAN_energy_eV": 0.34, "is": "Au between the sites, with a displaced Si atom 2.1 Å from it. Nearest to the guest are 2 C at 1.96 to 2.03 Å and 1 Si at 2.14 Å."}, "E": {"r2SCAN_energy_eV": 0.49, "is": "Au between the sites, with a displaced Si atom 2.1 Å from it. Nearest to the guest are 2 C at 1.96 to 2.07 Å, 1 Si at 2.12 Å and 1 Si at 2.38 Å."}, "F": {"r2SCAN_energy_eV": 0.7, "is": "Au between the sites. Nearest to the guest are 2 C at 2.03 to 2.08 Å, 2 Si at 2.17 to 2.29 Å, 2 C at 2.40 Å and 2 Si at 2.52 Å."}, "G": {"r2SCAN_energy_eV": 0.83, "is": "Au between the sites, with a displaced Si atom 2.1 Å from it. Nearest to the guest are 2 C at 1.96 to 2.04 Å, 1 Si at 2.12 Å and 1 Si at 2.40 Å."}}, "hops": [{"hop": 1, "between": ["C", "A"], "largest_moves": "Si by 1.1 Å and Au by 0.7 Å", "r2SCAN_energies_along_it_eV": [0.23, 0.47, 0.9, 0.26, 0.0]}, {"hop": 2, "between": ["B", "C"], "largest_moves": "Au by 1.5 Å", "r2SCAN_energies_along_it_eV": [0.16, 0.36, 0.97, 0.44, 0.25]}, {"hop": 3, "between": ["B", "B"], "largest_moves": "Si by 1.2 Å", "r2SCAN_energies_along_it_eV": [0.16, 0.37, 1.12, 0.36, 0.14]}, {"hop": 4, "between": ["B", "F"], "largest_moves": "Au by 1.3 Å", "r2SCAN_energies_along_it_eV": [0.16, 0.43, 0.86, 0.77, 0.71]}, {"hop": 5, "between": ["F", "G"], "largest_moves": "Si by 0.8 Å, C by 0.7 Å and Au by 0.7 Å", "r2SCAN_energies_along_it_eV": [0.7, 0.96, 1.41, 1.04, 0.83]}, {"hop": 6, "between": ["E", "G"], "largest_moves": "Si by 1.4 Å and Au by 0.5 Å", "r2SCAN_energies_along_it_eV": [0.5, 0.72, 1.54, 0.94, 0.85], "is_the_highest": true}, {"hop": 7, "between": ["E", "E"], "largest_moves": "Au by 0.8 Å", "r2SCAN_energies_along_it_eV": [0.5, 0.57, 0.66, 0.57, 0.5]}], "a_sequence_of_hops_that_repeats": [1, 2, 3, 4, 5, 6, 7, 6, 5, 4, 2, 1], "at_the_highest_saddle": "Nearest to the guest are 2 C at 2.00 Å, 1 Si at 2.13 Å and 2 Si at 2.37 to 2.47 Å.", "in_HSE06": "Its value is from another path than this one, which comes close in r²SCAN."}, "r2SCAN_as_relaxed_by_sites_in_the_supercell_eV": {"96": 1.58, "400": 1.54, "96, for the larger cell's form and saddle": 1.58}, "structures": {"about": "The cells are the host's r²SCAN ones. The atoms are those within 4.5 Å of the guest, in Å from it, as r²SCAN relaxed them. The saddle needn't lie beside the lowest form.", "space_group": "P6_3mc (186)", "conventional_cell_ang": [[3.078, 0.0, 0.0], [-1.539, 2.665, 0.0], [0.0, 0.0, 10.077]], "supercell_ang": [[15.388, 0.0, 0.0], [-7.694, 13.326, 0.0], [0.0, 0.0, 20.153]], "lowest_form": ["Au 0.00 0.00 0.00", "C -0.32 0.18 2.02", "C 1.53 -0.89 -1.06", "Si -1.62 0.93 -1.28", "C -0.34 2.25 -1.01", "C -2.12 -0.84 -1.01", "Si 1.25 1.05 2.31", "Si -0.29 -1.62 2.31", "Si 2.82 0.14 -0.29", "Si 1.28 -2.51 -0.29", "Si 1.26 2.84 -0.26", "Si -1.83 -2.51 -0.26", "Si -1.85 1.06 2.30", "Si 1.29 -0.75 -2.85", "C 2.79 0.16 1.62", "C 1.25 -2.50 1.62", "C -0.25 0.14 -3.47", "C 1.25 2.83 1.63", "C -1.83 -2.50 1.63", "C 2.78 1.94 -0.91", "C -0.29 -3.38 -0.91", "Si -0.31 1.99 -2.90", "Si -1.88 -0.73 -2.90", "Si -1.82 3.04 -0.20", "Si -3.54 0.05 -0.20", "C -1.84 2.86 1.65", "C -3.40 0.16 1.65", "Si 2.78 -1.61 2.25", "C -3.32 1.91 -0.89", "Si -0.28 3.73 2.27", "Si -3.37 -1.63 2.27", "Si 2.78 1.94 -2.81", "Si -0.29 -3.38 -2.81", "C 2.81 0.18 -3.47", "C 1.25 -2.53 -3.47"], "highest_saddle": ["Au 0.00 0.00 0.00", "C -0.88 -0.24 1.77", "C 1.06 0.86 -1.46", "Si -1.62 -0.63 -1.23", "Si 0.71 0.72 2.14", "Si 2.36 -0.20 -0.69", "C 2.22 -0.20 1.30", "Si 0.75 2.49 -0.65", "C -0.93 -2.30 -1.42", "C 0.70 2.46 1.31", "Si -0.88 -2.03 2.00", "Si 0.66 -2.90 -0.64", "C -2.71 0.78 -1.42", "Si -2.44 0.66 1.97", "C 0.66 -2.88 1.28", "C 2.22 -2.00 -1.26", "Si 0.68 0.66 -3.21", "Si -2.42 2.44 -0.64", "Si 2.20 -1.99 1.90", "C -0.86 3.30 -1.25", "C -2.40 2.42 1.27", "Si -2.46 -2.95 -0.62", "Si -0.86 3.32 1.90", "Si -0.87 -2.05 -3.24", "C -2.41 -2.90 1.28", "C 0.66 -1.13 -3.79", "Si -4.02 -0.24 -0.62", "C 0.71 0.69 3.96", "Si -2.46 0.69 -3.24", "C 3.86 0.68 -1.27", "C -3.96 -0.22 1.28", "C -0.88 1.55 -3.80", "C 2.26 3.39 -1.26", "Si 3.76 0.68 1.91", "Si 2.20 -2.01 -3.15", "Si 2.23 3.34 1.91", "C -0.87 -2.05 3.88"]}, "warnings_in_any_run_including_those_set_aside": {"cutoff_below_recommended": "The cutoff of 420 eV is below the recommended 500 eV.", "lost_moment": "An atom or the cell lost its initial magnetic moment.", "neb_end_point": "The first end point has a residual force of 0.0822 eV/Å, so the barrier from this end point is underestimated.", "gap_may_close": "The band gap may be spurious or overestimated because this calculation uses exact exchange with too few k-points."}, "run_times": ["a first look at one charge, with several r²SCAN relaxations side by side, in our DFT code (97 atoms): 241 s on 16 vCPUs (AMD EPYC).", "a stretch of the search, which is many r²SCAN relaxations and elastic bands, in our DFT code, 5 runs (97 to 401 atoms): 858 to 7,173 s each on 16 vCPUs (AMD EPYC).", "r²SCAN single point, in our DFT code, 2 runs (97 atoms): 15 to 16 s each on 16 vCPUs (AMD EPYC).", "r²SCAN single point, at the higher cutoff and on the finer mesh, in our DFT code, 5 runs (401 atoms): 323 to 787 s each on 16 vCPUs (AMD EPYC, Intel Xeon).", "relaxations in r²SCAN and then in HSE06, in our DFT code, 2 runs (97 atoms): 49 to 58 s each on 16 vCPUs (AMD EPYC).", "elastic bands in r²SCAN and then in HSE06, with their ends' relaxations, in our DFT code, 3 runs (97 atoms): 295 to 358 s each on 16 vCPUs (AMD EPYC).", "HSE06 single point, in our DFT code (97 atoms): 38 s on 16 vCPUs (AMD EPYC).", "r²SCAN single points that test a closed shell against spin-polarised states, in our DFT code (401 atoms): 757 s on 16 vCPUs (AMD EPYC).", "r²SCAN and HSE06 single points that test a closed shell against spin-polarised states, in our DFT code, 2 runs (97 atoms): 211 to 247 s each on 16 vCPUs (AMD EPYC)."]}